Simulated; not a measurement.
{"formula": "La4Sb2N2S", "space_group": "C2/m", "property": "electric field gradients and quadrupole couplings", "method": {"name": "r²SCAN+rVV10", "program": "dft", "known_error": "In our tests on 74 crystals, 83 quadrupole couplings of various elements lay typically 10% from the measured ones, and within 25% four times in five, though small ones can be far off."}, "notes": ["The gradients are for atoms at rest. Vzz is the tensor's principal value of largest size. A coupling is the size of eQVzz/h, for the isotope's tabulated quadrupole moment Q (Stone, IAEA, INDC(NDS)-0833, 2021). A site's number counts its element's sites in the structure's order.", "Spin–orbit coupling is left out, which can move the gradients at and beside Sb. In our tests it moved some heavy elements' by next to nothing, and Bi's in Bi₂Se₃ by over half."], "caution": "Some of these results are doubtful; see the notes after them.", "structure": {"cell": {"a": 14.98, "b": 4.398, "c": 8.056, "beta": 112.95}, "sites": [["La", "4i", 0.2175, 0, 0.1474], ["La", "4i", 0.4792, 0, 0.2213], ["Sb", "4i", 0.1047, 0, 0.5513], ["N", "4i", 0.3268, 0, 0.005], ["S", "2a", 0, 0, 0]], "relaxed_in": "r²SCAN+rVV10", "starting_structure": "a calculated one from the Alexandria database"}, "values": {"sites": {"La1": {"Vzz_1e21_V_per_m2": 13.6, "asymmetry": 0.47, "isotope": "139La", "quadrupole_coupling_size_MHz": 67.6, "highest_NQR_line_MHz": 14.2}, "La2": {"Vzz_1e21_V_per_m2": 12.2, "asymmetry": 0.97, "isotope": "139La", "quadrupole_coupling_size_MHz": 61.0, "highest_NQR_line_MHz": 11.7}, "Sb": {"Vzz_1e21_V_per_m2": 47.1, "asymmetry": 0.06, "Vzz_axis": "towards a neighbouring Sb", "isotope": "121Sb", "quadrupole_coupling_size_MHz": 618, "highest_NQR_line_MHz": 185}, "N": {"Vzz_1e21_V_per_m2": -1.27, "asymmetry": 0.83, "isotope": "14N", "quadrupole_coupling_size_MHz": 0.629, "highest_NQR_line_MHz": 0.602}, "S": {"Vzz_1e21_V_per_m2": -0.99, "asymmetry": 0.52, "isotope": "33S", "quadrupole_coupling_size_MHz": 1.66, "highest_NQR_line_MHz": 0.868}}}, "ground_state": {"method": "r²SCAN+rVV10", "program": "dft", "energy_above_hull_meV_per_atom": 26, "magnetic_order": "none"}, "notes_on_the_results": {"notes": ["By Löwdin's projections, Sb's p orbital along the axis of Vzz holds 0.94 electrons, and the two across it 1.41 each on average. These counts move charge from anions to cations, so they compare only between sites with like neighbours, and to about 0.03 electron. In our tests such counts followed large changes of a gradient, but not always those of about 10%.", "At La1, La2, N and S, a coarser mesh of k-points may change the gradient by up to a quarter, or by 0.04 × 10²¹ V/m² where it is small.", "Where the asymmetry is near 1, Vzz's sign and axis say little.", "The remaining notes are on the crystal's structure and ground state.", "The ground state's bands, in r²SCAN+rVV10, touch or overlap only slightly, and that functional can close a real gap."]}, "run_times": {"this_property": ["r²SCAN+rVV10 single point with electric field gradients, 2 runs (9 atoms): 20 s (864 k-points) and 32 s (1,600 k-points) on 16 vCPUs (AMD EPYC).", "r²SCAN+rVV10 single point (9 atoms, 432 k-points): 20 s on 16 vCPUs (AMD EPYC).", "Together these used 19 vCPU-minutes."]}}